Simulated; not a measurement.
{"material": "amorphous SiO₂/largely crystalline HfO₂ with an oxide layer of 75% Nb and 25% Li", "family": "dipole layers between amorphous silica and largely crystalline hafnia", "design": {"dopant": "Li", "codopant": "Nb", "share": 75}, "added_cations_1e14_per_cm2": {"Li": 1.81, "Nb": 5.44}, "method": "Learned potentials made this structure. NEP89 quenched the two films, and PET-MAD relaxed them, and then, with every mass set to 25 u, melted the middle of the stack at 5000 K, held it at 3200 K for 4.5 ps, cooled it to 1400 K in 9 ps and then to 100 K, and relaxed it. r²SCAN at 500 eV (PAW, Γ point, dipole correction) then relaxed it for up to 12 steps, towards 0.12 eV/Å. Atoms tagged 0 stayed where the potentials put them, and those tagged 2 moved as one body. The undoped stacks' and crystalline oxides' values were calculated beforehand in the DFT code, with the same PAW files. A threshold shift is the vacuum step of a blank, which is the same stack with a layer of HfO₂, less this stack's.", "check_against_measurements": "This method missed its check: for six elements, differences between mean shifts were 0.32 V off, where 0.25 was allowed and predicting no change gives 0.44. That supports a large change's direction, and not its size. The other quantities are unchecked. No measured shift was compared for Li. No measured shift was compared for Nb.", "limits": "There is no silicon channel, gate metal or fixed charge, and the layer was put at the interface by hand. The potentials have no explicit long-range electrostatics. PET-MAD's energies favour large dipoles more than r²SCAN's do, so it probably exaggerates differences between layers. The slab's free faces can set its gap. The melt's height is fixed by an assumed volume for each oxide, which the added thickness mostly repeats.", "note": "This is one small glass. Its step scatters from glass to glass by 0.6 to 1.2 V, depending on the layer, so only the mean of many is a prediction. A state's shares are as the DFT code divides it among the atoms, and another division would give other shares.", "zero_of_the_shifts": "The blank only adds HfO₂ to HfO₂, which should shift nothing, yet its vacuum step lies 0.26 ± 0.05 V from that of the stack with no layer, for an unknown cause. So the zero of these shifts is unsure by about that much, and those from the blank were mostly more negative than the measured ones.", "threshold_shift_of_all_cells_V": {"mean": -0.38, "standard_error": 0.066, "cells": 128, "mean_from_the_stack_with_no_layer": -0.116}, "r2SCAN": {"vacuum_step_hafnia_less_silica_eV": -0.894, "slab_gap_eV": 3.477, "highest_filled_state_shares": {"O": 0.95, "Si": 0.0, "Hf": 0.04, "Nb": 0.0, "Li": 0.0}, "lowest_empty_state_shares": {"O": 0.32, "Si": 0.01, "Hf": 0.02, "Nb": 0.65, "Li": 0.0}, "threshold_shift_V": -0.599, "largest_force_left_eV_per_angstrom": 0.108, "dopants": {"Li": {"effective_coordination_number": 3.31, "oxygen_bond_angstrom": 1.934, "share_of_its_oxygens_on_Si": 0.29, "share_of_its_oxygens_on_Hf": 0.57}, "Nb": {"effective_coordination_number": 4.74, "oxygen_bond_angstrom": 1.924, "share_of_its_oxygens_on_Si": 0.23, "share_of_its_oxygens_on_Hf": 0.45}}, "Si_O_Si_bridges": 45, "oxygens_on_one_Si": 6, "O_O_bonds": 0}, "HSE06_on_that_structure": {"vacuum_step_hafnia_less_silica_eV": -0.99, "slab_gap_eV": 4.574}, "structure_from_the_learned_potentials": {"cell_angstrom": [10.5, 10.5, 29.0], "elements": "O Si Si O O Si Si O O Si O O Si O O O O O Si O O O O O O O O O Si O O Si O O O Si Si O O O Si O O O Si O O Si O O Si Si Si O Si O O O O Si O O Si Si Si O Si Si O O O O Hf Hf O Hf Hf O O O Hf Hf O O O O O O O O O O Hf O O O Hf Hf Hf O O O O O O Hf O Hf O O O O O O O O O Hf Hf Hf O O O Hf O O O Hf O O Hf Hf Hf O O Hf O O Hf O O Hf O Hf O Nb Nb O O O Nb O O O O O O Li Nb O Nb Nb Li O O O O O", "tags": "100010111110100100110000101010101110111100001000010111000110101000100110121112112212122212122221121221112221121211222221211111121211212222111122111111111111111111111111", "positions_angstrom": [[10.472, 0.267, 9.724], [2.773, 7.508, 5.989], [5.548, 6.995, 6.793], [3.584, 1.217, 7.734], [2.452, 1.022, 10.018], [3.217, 6.475, 8.5], [10.466, 4.423, 10.239], [8.06, 1.654, 18.224], [4.976, 0.281, 10.144], [6.46, 0.439, 10.865], [8.266, 2.504, 9.118], [2.497, 7.604, 7.589], [4.286, 2.562, 13.726], [8.548, 8.969, 5.831], [0.393, 4.509, 6.568], [9.513, 7.329, 15.617], [6.854, 7.806, 7.305], [10.115, 5.268, 8.931], [3.899, 1.232, 9.344], [3.76, 7.864, 14.272], [9.142, 8.653, 8.402], [6.147, 5.694, 6.032], [2.276, 0.732, 5.602], [8.913, 0.657, 7.368], [2.19, 3.728, 11.764], [10.33, 0.14, 5.224], [0.78, 1.567, 11.96], [8.212, 4.478, 7.275], [0.926, 1.442, 10.332], [4.796, 1.503, 5.452], [9.122, 3.94, 11.127], [2.027, 4.667, 6.522], [2.754, 6.842, 9.985], [0.333, 3.424, 13.783], [4.521, 2.648, 9.733], [0.05, 9.358, 8.822], [5.27, 4.028, 9.487], [4.634, 3.615, 12.545], [6.613, 10.04, 12.192], [1.832, 7.871, 12.159], [6.69, 4.342, 6.732], [7.545, 0.778, 5.108], [4.416, 7.71, 5.837], [2.776, 3.269, 6.112], [1.489, 2.726, 12.859], [5.593, 3.934, 7.875], [2.401, 5.958, 5.554], [9.656, 5.201, 7.383], [9.346, 6.672, 6.772], [7.037, 1.952, 11.336], [8.824, 0.057, 5.836], [3.582, 4.599, 11.815], [1.388, 7.173, 10.774], [0.62, 8.24, 9.848], [1.202, 10.078, 5.929], [2.55, 5.073, 8.01], [4.798, 6.534, 8.154], [0.591, 5.713, 11.101], [4.26, 4.981, 10.365], [6.364, 1.635, 5.865], [6.697, 4.288, 10.212], [6.475, 1.238, 7.447], [7.789, 3.151, 10.529], [3.366, 1.736, 6.219], [7.773, 1.135, 8.431], [0.888, 9.844, 7.52], [2.579, 7.162, 13.447], [8.456, 7.984, 7.097], [6.737, 3.186, 5.62], [3.248, 5.839, 12.766], [7.45, 0.081, 9.613], [1.851, 8.677, 5.336], [4.619, 3.267, 19.748], [4.605, 2.166, 23.466], [6.868, 1.442, 15.258], [8.199, 3.053, 19.77], [1.1, 8.663, 19.748], [2.854, 1.018, 23.89], [2.928, 4.582, 20.3], [6.38, 9.827, 20.191], [2.852, 10.084, 22.363], [6.357, 10.082, 22.361], [5.513, 2.332, 17.685], [4.605, 3.419, 21.884], [0.708, 7.336, 18.029], [6.357, 8.709, 23.831], [9.855, 8.708, 23.842], [8.116, 8.671, 21.88], [1.291, 7.0, 14.455], [2.853, 6.27, 23.891], [6.314, 4.587, 20.207], [4.605, 0.694, 22.075], [9.852, 4.828, 22.367], [8.104, 5.947, 22.071], [6.356, 1.017, 23.889], [6.323, 7.316, 19.946], [8.117, 8.39, 19.753], [4.604, 7.417, 23.463], [2.865, 5.844, 18.352], [1.097, 8.671, 21.88], [8.107, 3.421, 21.882], [9.651, 9.832, 20.055], [2.248, 9.221, 16.14], [10.48, 1.882, 16.735], [1.104, 0.698, 22.074], [2.851, 4.83, 22.369], [4.603, 5.944, 22.076], [1.272, 3.223, 19.837], [2.692, 2.256, 13.826], [6.356, 3.459, 23.837], [7.811, 9.645, 17.92], [8.107, 0.698, 22.071], [2.817, 7.353, 19.64], [9.835, 7.279, 20.083], [1.104, 3.419, 21.887], [2.85, 8.71, 23.831], [6.354, 6.269, 23.89], [8.107, 2.164, 23.465], [6.354, 4.831, 22.366], [6.36, 5.83, 18.531], [4.606, 8.669, 21.88], [1.147, 4.724, 18.493], [1.165, 10.23, 18.554], [4.066, 8.337, 16.209], [4.655, 9.906, 18.121], [10.124, 2.07, 19.568], [1.906, 3.807, 16.129], [8.106, 7.417, 23.462], [9.84, 4.5, 20.291], [9.85, 3.456, 23.841], [6.336, 0.609, 18.577], [9.879, 0.501, 18.115], [1.101, 7.418, 23.464], [4.541, 4.741, 18.336], [9.851, 6.265, 23.892], [9.855, 10.079, 22.365], [9.854, 1.014, 23.892], [1.102, 5.945, 22.076], [4.584, 8.544, 19.686], [7.057, 7.327, 15.731], [6.291, 2.005, 20.067], [9.816, 5.781, 18.679], [2.854, 3.459, 23.842], [1.104, 2.164, 23.469], [9.963, 5.139, 16.535], [0.966, 7.864, 16.16], [6.415, 3.101, 16.175], [8.322, 5.559, 13.835], [6.434, 5.05, 16.494], [8.119, 9.723, 14.629], [0.25, 3.477, 15.809], [8.168, 7.024, 18.115], [10.077, 9.415, 16.663], [8.207, 3.598, 15.617], [4.915, 3.237, 15.054], [2.67, 6.774, 16.577], [2.924, 9.735, 20.31], [9.646, 4.764, 12.874], [6.382, 0.027, 14.111], [5.488, 9.546, 15.353], [8.263, 8.702, 16.161], [8.203, 5.656, 15.571], [2.895, 0.403, 18.753], [8.107, 4.53, 18.446], [4.811, 7.287, 17.893], [4.973, 1.15, 13.436], [0.613, 2.985, 9.787], [2.93, 2.167, 19.412]]}, "structure_after_r2SCAN": {"cell_angstrom": [10.5, 10.5, 29.0], "elements": "O Si Si O O Si Si O O Si O O Si O O O O O Si O O O O O O O O O Si O O Si O O O Si Si O O O Si O O O Si O O Si O O Si Si Si O Si O O O O Si O O Si Si Si O Si Si O O O O Hf Hf O Hf Hf O O O Hf Hf O O O O O O O O O O Hf O O O Hf Hf Hf O O O O O O Hf O Hf O O O O O O O O O Hf Hf Hf O O O Hf O O O Hf O O Hf Hf Hf O O Hf O O Hf O O Hf O Hf O Nb Nb O O O Nb O O O O O O Li Nb O Nb Nb Li O O O O O", "tags": "100010111110100100110000101010101110111100001000010111000110101000100110121112112212122212122221121221112221121211222221211111121211212222111122111111111111111111111111", "positions_angstrom": [[10.469, 0.269, 9.701], [2.773, 7.508, 5.989], [5.548, 6.995, 6.793], [3.584, 1.217, 7.734], [2.461, 1.026, 10.012], [3.217, 6.475, 8.5], [10.47, 4.413, 10.231], [8.182, 1.222, 18.212], [4.972, 0.213, 10.112], [6.462, 0.375, 10.825], [8.27, 2.496, 9.12], [2.497, 7.604, 7.589], [4.308, 2.371, 13.657], [8.548, 8.969, 5.831], [0.393, 4.509, 6.568], [9.58, 7.112, 15.562], [6.854, 7.806, 7.305], [10.115, 5.268, 8.931], [3.913, 1.197, 9.337], [3.863, 7.807, 14.228], [9.142, 8.653, 8.402], [6.147, 5.694, 6.032], [2.276, 0.732, 5.602], [8.913, 0.657, 7.368], [2.171, 3.687, 11.784], [10.33, 0.14, 5.224], [0.757, 1.525, 11.922], [8.212, 4.478, 7.275], [0.929, 1.438, 10.302], [4.796, 1.503, 5.452], [9.143, 3.902, 11.127], [2.027, 4.667, 6.522], [2.763, 6.821, 9.984], [0.387, 3.307, 13.819], [4.597, 2.581, 9.722], [0.05, 9.358, 8.822], [5.285, 3.991, 9.49], [4.619, 3.46, 12.494], [6.645, 9.91, 12.094], [1.902, 7.839, 12.155], [6.69, 4.342, 6.732], [7.545, 0.778, 5.108], [4.416, 7.71, 5.837], [2.776, 3.269, 6.112], [1.506, 2.63, 12.846], [5.593, 3.934, 7.875], [2.401, 5.958, 5.554], [9.656, 5.201, 7.383], [9.346, 6.672, 6.772], [7.049, 1.885, 11.322], [8.824, 0.057, 5.836], [3.596, 4.508, 11.813], [1.404, 7.166, 10.777], [0.64, 8.244, 9.852], [1.202, 10.078, 5.929], [2.55, 5.073, 8.01], [4.798, 6.534, 8.154], [0.598, 5.701, 11.102], [4.24, 4.908, 10.352], [6.364, 1.635, 5.865], [6.701, 4.25, 10.238], [6.475, 1.238, 7.447], [7.798, 3.113, 10.549], [3.366, 1.736, 6.219], [7.773, 1.135, 8.431], [0.888, 9.844, 7.52], [2.674, 7.108, 13.417], [8.456, 7.984, 7.097], [6.737, 3.186, 5.62], [3.32, 5.769, 12.749], [7.457, 0.05, 9.574], [1.851, 8.677, 5.336], [4.69, 2.901, 19.672], [4.697, 1.772, 23.377], [7.0, 1.33, 14.982], [8.277, 2.678, 19.693], [1.189, 8.273, 19.666], [2.946, 0.623, 23.801], [3.018, 4.208, 20.205], [6.456, 9.451, 20.083], [2.943, 9.689, 22.274], [6.449, 9.687, 22.272], [5.682, 1.953, 17.507], [4.696, 3.024, 21.795], [0.736, 7.043, 17.926], [6.448, 8.315, 23.742], [9.946, 8.314, 23.753], [8.207, 8.276, 21.791], [1.381, 6.901, 14.41], [2.944, 5.876, 23.802], [6.411, 4.196, 20.119], [4.696, 0.3, 21.986], [9.944, 4.434, 22.278], [8.196, 5.552, 21.982], [6.447, 0.622, 23.8], [6.412, 6.93, 19.903], [8.195, 8.018, 19.658], [4.696, 7.022, 23.374], [2.97, 5.478, 18.176], [1.188, 8.276, 21.791], [8.198, 3.026, 21.794], [9.732, 9.459, 19.938], [2.368, 9.033, 16.126], [10.7, 1.724, 16.81], [1.195, 0.303, 21.985], [2.943, 4.435, 22.28], [4.695, 5.549, 21.988], [1.366, 2.879, 19.746], [2.709, 2.083, 13.762], [6.448, 3.064, 23.748], [7.833, 9.238, 17.798], [8.198, 0.303, 21.982], [2.889, 6.952, 19.511], [9.92, 6.907, 20.01], [1.195, 3.025, 21.798], [2.942, 8.315, 23.742], [6.446, 5.874, 23.801], [8.198, 1.77, 23.376], [6.446, 4.436, 22.277], [6.444, 5.474, 18.469], [4.697, 8.274, 21.791], [1.228, 4.382, 18.395], [1.275, 9.845, 18.488], [4.192, 8.153, 16.214], [4.705, 9.515, 18.006], [10.235, 1.703, 19.556], [2.115, 3.691, 16.068], [8.198, 7.022, 23.373], [9.92, 4.128, 20.196], [9.942, 3.062, 23.752], [6.419, 0.232, 18.466], [10.042, 0.209, 18.069], [1.193, 7.023, 23.375], [4.633, 4.357, 18.23], [9.943, 5.87, 23.803], [9.946, 9.684, 22.276], [9.946, 0.619, 23.803], [1.194, 5.551, 21.987], [4.666, 8.151, 19.614], [7.12, 7.113, 15.668], [6.335, 1.622, 19.948], [9.889, 5.428, 18.605], [2.946, 3.065, 23.753], [1.195, 1.769, 23.38], [10.069, 4.914, 16.468], [1.055, 7.708, 16.126], [6.493, 2.883, 16.059], [8.36, 5.392, 13.78], [6.494, 4.814, 16.394], [8.182, 9.514, 14.441], [0.451, 3.296, 15.834], [8.228, 6.609, 18.07], [10.154, 9.245, 16.51], [8.303, 3.398, 15.564], [4.95, 3.023, 14.989], [2.774, 6.592, 16.515], [3.03, 9.338, 20.22], [9.799, 4.754, 12.87], [6.426, -0.147, 14.011], [5.643, 9.408, 15.382], [8.32, 8.507, 15.981], [8.283, 5.437, 15.515], [2.991, 0.024, 18.668], [8.188, 4.115, 18.335], [4.921, 6.925, 17.837], [4.965, 0.945, 13.349], [0.626, 2.982, 9.76], [3.014, 1.806, 19.296]]}, "run_times": ["melt and quench of 2 cells with the learned potential PET-MAD, 64 runs (168 atoms): 2,368 to 6,025 s each on 4 vCPUs (AMD EPYC, Intel Xeon).", "r²SCAN relaxation, 128 runs (168 atoms): 86 to 1,017 s each on 16 vCPUs (AMD EPYC, Intel Xeon).", "HSE06 single point, 4 runs (168 atoms): 381 to 480 s each on 16 vCPUs (AMD EPYC)."]}